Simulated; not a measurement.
{"formula": "Cd3TeS2", "space_group": "Fdd2", "property": "point defect", "of": {"defect": "Co on Cd's site", "site": ["Cd", "16b", 0.0182, 0.0783, 0.511]}, "method": {"name": "r²SCAN+rVV10 supercell at one k-point, searched from several starting structures in PBEsol, corrected for its size, and set against HSE06's band edges", "program": "VASP 6.6.1, with our DFT code for the band edges and the permittivity, and pydefect 0.10.1 for the correction", "known_error": "Twenty-nine levels of Ti to Cu, nearly all in tetrahedral semiconductors, were 0.2 eV from measured ones on average, but both in gaps of over 3.5 eV were 0.8 too high; formation energies were 0.5 eV off for Schottky and Frenkel pairs, nearly all in halides, and a like calculation of neutral oxygen vacancies was 0.8 eV off."}, "notes": ["Charges from +3 to −1 were calculated, in a supercell of 72 atoms whose images lie 12.1 Å apart. There, at one mean-value k-point, away from Γ, VASP relaxed 27 defect structures with PBEsol, and then, with r²SCAN+rVV10, the best at each charge that the defect held. A relaxation stops, often at its first step in the second functional, once it is predicted to gain under 4 meV more in the first or 8 meV in the second, and that gain is counted. One that runs out of steps may have up to 50 meV left. The size correction (after Kumagai and Oba) uses a static permittivity of 9.8 to 9.9 by axis. Of three sites it is on the one that is lowest at a charge of +1, by 0.38 and 0.51 eV in PBEsol. Its other charges were started only there, and on another site its levels may differ.", "The remaining notes are on the crystal's structure and ground state.", "Without spin–orbit coupling, a narrow gap in r²SCAN+rVV10 of a compound of Sb, Te, Hg or Tl can be too wide as well as too narrow."], "caution": "Some of these results are doubtful; see the notes after them.", "values": {"host_band_gap_eV": 1.67, "stable_charges": [0], "further_charges_may_be_stable": true, "transition_levels": [], "formation_energy_with_fermi_level_at_valence_band_top_eV": {"+2": 0.96, "+1": 0.3, "0": 0.27, "-1": 2.19}, "formation_energy_with_fermi_level_in_mid_gap_eV": 0.27, "growth_for_these_energies": {"favours_the_defect": "most", "chemical_potentials_from_elements_at_0_K_eV": {"Co": 0.0, "Cd": -0.58}, "in_equilibrium_with": ["the phases into which the crystal would decompose, in its place", "solid CdS from the Materials Project", "solid CoS from our own calculations"]}, "unpaired_electrons": {"0": 3}}, "structure": {"cell": {"a": 8.579, "b": 25.74, "c": 12.114}, "sites": [["Cd", "16b", 0.0005, 0.2406, 0], ["Cd", "16b", 0.0184, 0.4186, 0.5164], ["Cd", "16b", 0.0182, 0.0783, 0.511], ["Te", "16b", 0.0017, 0.3295, 0.1331], ["S", "8a", 0, 0, 0.1355], ["S", "8a", 0, 0, 0.6361], ["S", "16b", 0.0006, 0.164, 0.1334]], "relaxed_in": "r²SCAN+rVV10", "starting_structure": "a calculated one from the Alexandria database"}, "ground_state": {"method": "r²SCAN+rVV10", "program": "our DFT code", "energy_above_hull_meV_per_atom": 23, "magnetic_order": "none"}, "notes_on_the_results": {"notes": ["Aligned by the mean electrostatic potential, HSE06's valence-band top lies 0.28 eV below r²SCAN+rVV10's, and its conduction-band bottom 0.23 eV above r²SCAN+rVV10's, whose gap is 1.17 eV with the supercell's settings. These values leave out spin–orbit coupling, which narrows the ground state's gap by 0.10 eV. Unless it is said below, a deep level stays put while those edges move, so its depth changes by that edge's shift.", "The defect is neutral at every Fermi level, with no level in the gap. No positive state was found to be stable in the gap (though the crossing (+1/0) lies only 0.02 eV inside the valence band). No negative state was found to be stable in the gap (though the crossing (0/−1) lies only 0.24 eV inside the conduction band).", "At a charge of 0, with three unpaired electrons and 89% of the atoms' spin on one Co, it has 2 S at 2.28 Å and 2 Te at 2.61 Å, where Cd had 2 S at 2.53 Å and 2 Te at 2.79 Å.", "These energies put the crystal 23 meV per atom above its competing phases of other formulas, which is within the functional's error, so it is taken as level with them, which narrows the chemical potentials' range or fixes them.", "Where Co has a partly filled d or f shell, its levels are less sure, since r²SCAN misplaces such a shell. At a charge of +3 a state with two unpaired electrons lay lowest in PBEsol, but had some of its charge in a band. So the one that was kept, with no unpaired electrons, may be an excited state, and that charge more stable than it seems.", "With the Fermi level at the valence-band top, the formation energy is 1.34 eV at a charge of +3. By these runs that charge is never stable, and in a larger cell the defect may not keep it.", "At a charge of +2, where it isn't stable, the last carriers may be the band's own, which only so small a cell holds near the defect. Only the nearest neighbours are listed, so longer bonds may be left out."]}, "run_times": {"this_property": ["Our DFT code, r²SCAN single point (24 atoms, 15 k-points): 34 s on 4 vCPUs (AMD EPYC).", "Our DFT code, r²SCAN single point (24 atoms, 75 k-points): 25 s on 16 vCPUs (AMD EPYC).", "Our DFT code, r²SCAN single point with band energies (24 atoms, 15 k-points, bands at 33 k-points): 31 s on 16 vCPUs (AMD EPYC).", "Our DFT code, r²SCAN single point with band energies (24 atoms, 15 k-points, bands at 4 k-points): 37 s on 4 vCPUs (AMD EPYC).", "Our DFT code, HSE06 single point (24 atoms, 32 k-points): 5.4 min on 32 vCPUs (AMD EPYC).", "Our DFT code, r²SCAN single point with band energies (24 atoms, 32 k-points, bands at 4 k-points): 42 s on 4 vCPUs (AMD EPYC).", "Our DFT code, r²SCAN DFPT Γ-point phonons, permittivity and Born charges with their ground state (24 atoms, 48 k-points, further k-points of its own for the field's response): 7.0 min on 16 vCPUs (AMD EPYC).", "pydefect, finite-size charge corrections, 31 runs: 2 s each on 4 vCPUs, summing to 62 s.", "Its runs, timed or not, include those on the perfect crystal, and any on an element, but not those behind its hull of competing phases."]}}